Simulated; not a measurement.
{"formula": "CuInSn4", "space_group": "C2/c", "property": "Bader charges", "method": {"name": "r²SCAN, with Bader's analysis of the density", "program": "our DFT code", "known_error": "In our tests on over 100 crystals, our DFT code's and VASP's mean charges of an element differed by 0.01 e in the median, and by about 0.3 e at most, in perchlorates, where our DFT code's match a calculation with all the electrons."}, "notes": ["A Bader charge is not an oxidation state: in a salt it's usually smaller, and in an alloy it also counts how the atoms share the space.", "Our own script averages the atoms' charges, and gives any maximum of the density on a bond between two like atoms of a non-metal or metalloid to those atoms.", "Electrons between the atoms, as in an electride, count as an atom's unless the density has a maximum there.", "The values leave out spin–orbit coupling.", "The remaining notes are on the crystal's structure and ground state.", "r²SCAN puts grey tin, the reference for Sn, about 0.1 eV per atom too far below white tin, the metal (against the real difference in Mehl et al., arXiv:2010.07168). So a metal's formation energy can be about 0.1 eV too high for each Sn atom, as our fit to measured intermetallics also finds, with a wide scatter. That changes its energy above the hull only where elemental Sn is a competing phase."], "values": {"mean_charges_e": {"Cu": -0.28, "In": 0.14, "Sn": 0.04}, "mean_basin_volumes_Å3": {"Cu": 14.5, "In": 25.9, "Sn": 27.1}}, "structure": {"cell": {"a": 10.227, "b": 10.817, "c": 5.401, "beta": 94.17}, "sites": [["Cu", "4e", 0, 0.0083, 0.25], ["In", "4e", 0, 0.4399, 0.25], ["Sn", "8f", 0.0997, 0.2053, 0.5319], ["Sn", "8f", 0.2262, 0.0938, 0.0411]], "relaxed_in": "r²SCAN", "starting_structure": "a calculated one from the Alexandria database"}, "ground_state": {"method": "r²SCAN", "program": "our DFT code", "energy_above_hull_meV_per_atom": 164, "magnetic_order": "none"}, "run_times": {"this_property": ["Our DFT code, r²SCAN single point with Bader charges (12 atoms, 324 k-points): 28 s on 16 vCPUs (Intel Xeon)."]}}